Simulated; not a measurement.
{"formula": "Ni2NbAl", "space_group": "Fm-3m", "property": "cell", "units": {"volume": "Å³ per atom", "a": "Å"}, "notes": ["A calculated cell leaves out zero-point and thermal expansion, unless its method names them.", "The starting structure is a calculated one from the Materials Project, with 4 atoms in the primitive cell.", "Each ground state has the lowest of a few collinear magnetic orders, which needn't be the real crystal's.", "A method without structure_from relaxed the crystal itself. Its time sums all of its runs on this crystal, with any search of magnetic orders. A method with structure_from starts from that ground state, whose runs its time leaves out, and so does one with relaxed_again_from, which then relaxes the crystal by its own method. Runs on elements and free atoms, which many crystals share, are mostly left out too. Machines differ, so like runs' times can differ severalfold. K-points are counted before symmetry."], "calculated": {"learned potentials": [{"method": "MACE-MPA-0 (a learned potential that was trained on PBE), at its own relaxed structure and not DFT's", "program": "UPET 0.3.1; MACE 0.3.16; ASE 3.30", "calculation": "a look by learned potentials", "values": {"volume": 13.48}, "vCPU_hours": 0.6, "longest_run": "The learned potentials MACE-MPA-0, PET-MAD, PET-OMat and PET-OMATPES, relaxation in each (39 atoms): 36 s on 4 vCPUs (Intel Xeon)", "time_is_shared_with": ["PET-OMATPES", "PET-OMat"]}, {"method": "PET-OMat (a learned potential that was trained on PBE), at its own relaxed structure and not DFT's", "program": "UPET 0.3.1; MACE 0.3.16; ASE 3.30", "calculation": "a look by learned potentials", "values": {"volume": 13.43}, "vCPU_hours": 0.6, "longest_run": "The learned potentials MACE-MPA-0, PET-MAD, PET-OMat and PET-OMATPES, relaxation in each (39 atoms): 36 s on 4 vCPUs (Intel Xeon)", "time_is_shared_with": ["PET-OMATPES", "MACE-MPA-0"]}, {"method": "PET-OMATPES (a learned potential that was trained on r²SCAN), at its own relaxed structure and not DFT's", "program": "UPET 0.3.1; MACE 0.3.16; ASE 3.30", "calculation": "a look by learned potentials", "values": {"volume": 13.23}, "vCPU_hours": 0.6, "longest_run": "The learned potentials MACE-MPA-0, PET-MAD, PET-OMat and PET-OMATPES, relaxation in each (39 atoms): 36 s on 4 vCPUs (Intel Xeon)", "time_is_shared_with": ["PET-OMat", "MACE-MPA-0"]}], "the local density approximation": [{"method": "LDA", "program": "our DFT code", "values": {"volume": 12.67, "a": 5.874}, "magnetic_order": "none", "vCPU_hours": 0.073, "longest_run": "Our DFT code, LDA single point (8 atoms, 432 k-points, spin-polarised, light settings): 8 s on 4 vCPUs (AMD EPYC)"}], "GGAs": [{"method": "AM05", "program": "VASP 6.6.1", "values": {"volume": 12.98, "a": 5.922}, "magnetic_order": "none"}, {"method": "BLYP", "program": "our DFT code", "values": {"volume": 13.95, "a": 6.066}, "magnetic_order": "none", "vCPU_hours": 0.11, "longest_run": "Our DFT code, BLYP relaxation (4 atoms, 16×16×16 k-mesh, 4 steps): 8 s on 4 vCPUs (AMD EPYC)"}, {"method": "PBE", "program": "VASP 6.6.1", "values": {"volume": 13.47, "a": 5.996}, "magnetic_order": "none"}, {"method": "PBE", "program": "our DFT code", "values": {"volume": 13.46, "a": 5.994}, "magnetic_order": "none", "vCPU_hours": 0.11, "longest_run": "Our DFT code, PBE single point (8 atoms, 432 k-points, spin-polarised, light settings): 9 s on 4 vCPUs (AMD EPYC)"}, {"method": "PBEsol", "program": "our DFT code", "values": {"volume": 13.01, "a": 5.927}, "magnetic_order": "none", "vCPU_hours": 0.11, "longest_run": "Our DFT code, PBEsol single point (8 atoms, 432 k-points, spin-polarised, light settings): 9 s on 4 vCPUs (AMD EPYC)"}, {"method": "PBEsol", "program": "VASP 6.6.1", "values": {"volume": 13.02, "a": 5.928}, "magnetic_order": "none"}, {"method": "revPBE", "program": "our DFT code", "values": {"volume": 13.66, "a": 6.024}, "magnetic_order": "none", "vCPU_hours": 0.097, "longest_run": "Our DFT code, revPBE single point (8 atoms, 256 k-points, spin-polarised, light settings): 7 s on 4 vCPUs (AMD EPYC)"}, {"method": "RPBE", "program": "our DFT code", "values": {"volume": 13.74, "a": 6.036}, "magnetic_order": "none", "vCPU_hours": 0.093, "longest_run": "Our DFT code, RPBE relaxation (4 atoms, 16×16×16 k-mesh, 4 steps): 7 s on 4 vCPUs (AMD EPYC)"}], "GGAs with dispersion forces": [{"method": "BEEF-vdW", "program": "VASP 6.6.1", "values": {"volume": 13.59, "a": 6.013}, "magnetic_order": "none"}, {"method": "optB86b-vdW", "program": "VASP 6.6.1", "values": {"volume": 13.23, "a": 5.959}, "magnetic_order": "none"}, {"method": "optB88-vdW", "program": "VASP 6.6.1", "values": {"volume": 13.43, "a": 5.99}, "magnetic_order": "none"}, {"method": "PBE+D3", "program": "our DFT code", "values": {"volume": 13.01, "a": 5.926}, "magnetic_order": "none", "vCPU_hours": 0.12, "longest_run": "Our DFT code, PBE+D3 single point (8 atoms, 432 k-points, spin-polarised, light settings): 9 s on 4 vCPUs (AMD EPYC)"}, {"method": "rev-vdW-DF2", "program": "VASP 6.6.1", "values": {"volume": 13.26, "a": 5.964}, "magnetic_order": "none"}, {"method": "revPBE+D3", "program": "our DFT code", "values": {"volume": 12.8, "a": 5.894}, "magnetic_order": "none", "vCPU_hours": 0.1, "longest_run": "Our DFT code, revPBE+D3 single point (8 atoms, 432 k-points, spin-polarised, light settings): 8 s on 4 vCPUs (AMD EPYC)"}, {"method": "rVV10", "program": "VASP 6.6.1", "values": {"volume": 13.65, "a": 6.022}, "magnetic_order": "none"}, {"method": "vdW-DF-cx", "program": "VASP 6.6.1", "values": {"volume": 13.1, "a": 5.941}, "magnetic_order": "none"}, {"method": "vdW-DF2", "program": "VASP 6.6.1", "values": {"volume": 14.23, "a": 6.106}, "magnetic_order": "none"}, {"method": "vdW-DF3-opt2", "program": "VASP 6.6.1", "values": {"volume": 13.21, "a": 5.957}, "magnetic_order": "none"}], "meta-GGAs": [{"method": "LAK", "program": "VASP 6.6.1", "values": {"volume": 13.62, "a": 6.018}, "magnetic_order": "none"}, {"method": "MS2", "program": "VASP 6.6.1", "values": {"volume": 13.08, "a": 5.937}, "magnetic_order": "none"}, {"method": "OFR2", "program": "VASP 6.6.1", "values": {"volume": 13.05, "a": 5.933}, "magnetic_order": "none"}, {"method": "revTPSS", "program": "VASP 6.6.1", "values": {"volume": 13.04, "a": 5.931}, "magnetic_order": "none"}, {"method": "r²SCAN", "program": "our DFT code", "values": {"volume": 13.15, "a": 5.948}, "magnetic_order": "none", "vCPU_hours": 0.11, "longest_run": "Our DFT code, r²SCAN single point (8 atoms, 432 k-points, spin-polarised, light settings): 15 s on 4 vCPUs (AMD EPYC)"}, {"method": "r²SCAN", "program": "VASP 6.6.1", "values": {"volume": 13.14, "a": 5.946}, "magnetic_order": "none"}, {"method": "r²SCAN", "program": "ABINIT 10.8.3", "values": {"volume": 13.18, "a": 5.953}, "magnetic_order": "none"}, {"method": "r²SCAN+D3", "program": "our DFT code", "values": {"volume": 12.96, "a": 5.918}, "magnetic_order": "none", "vCPU_hours": 0.14, "longest_run": "Our DFT code, r²SCAN+D3 single point (8 atoms, 432 k-points, spin-polarised, light settings): 11 s on 4 vCPUs (AMD EPYC)"}, {"method": "r²SCAN+D4", "program": "our DFT code", "values": {"volume": 13.06, "a": 5.934}, "magnetic_order": "none", "vCPU_hours": 0.14, "longest_run": "Our DFT code, r²SCAN+D4 single point (8 atoms, 432 k-points, spin-polarised, light settings): 12 s on 4 vCPUs (AMD EPYC)"}, {"method": "r²SCAN+rVV10", "program": "our DFT code", "values": {"volume": 13.06, "a": 5.934}, "magnetic_order": "none", "vCPU_hours": 0.22, "longest_run": "Our DFT code, r²SCAN+rVV10 single point (8 atoms, 432 k-points, spin-polarised, light settings): 13 s on 4 vCPUs (AMD EPYC)"}, {"method": "r²SCAN-L", "program": "VASP 6.6.1", "values": {"volume": 13.28, "a": 5.967}, "magnetic_order": "none"}], "hybrid functionals": [{"method": "B3LYP", "program": "our DFT code", "values": {"volume": 13.5, "a": 6.001}, "magnetic_order": "none", "vCPU_hours": 1.4, "longest_run": "Our DFT code, B3LYP single point (4 atoms, 432 k-points, spin-polarised): 2.8 min on 16 vCPUs (AMD EPYC)"}, {"method": "HSE06", "program": "our DFT code", "values": {"volume": 13.08, "a": 5.938}, "magnetic_order": "none", "vCPU_hours": 0.85, "longest_run": "Our DFT code, HSE06 relaxation (4 atoms, 432 k-points, 4 steps): 56 s on 16 vCPUs (AMD EPYC)"}, {"method": "HSE06+D3", "program": "our DFT code", "values": {"volume": 12.54, "a": 5.854}, "magnetic_order": "none", "vCPU_hours": 1.1, "longest_run": "Our DFT code, HSE06+D3 relaxation (4 atoms, 432 k-points, 4 steps): 1.7 min on 16 vCPUs (AMD EPYC)"}, {"method": "HSEsol", "program": "our DFT code", "values": {"volume": 12.8, "a": 5.894}, "magnetic_order": "none", "vCPU_hours": 1.4, "longest_run": "Our DFT code, HSEsol single point (4 atoms, 432 k-points, spin-polarised): 98 s on 16 vCPUs (AMD EPYC)"}, {"method": "PBE0", "program": "our DFT code", "values": {"volume": 13.08, "a": 5.937}, "magnetic_order": "none", "vCPU_hours": 1.5, "longest_run": "Our DFT code, PBE0 single point (4 atoms, 432 k-points, spin-polarised): 2.0 min on 16 vCPUs (Intel Xeon)"}, {"method": "r²SCAN0", "program": "our DFT code", "values": {"volume": 12.91, "a": 5.911}, "magnetic_order": "ferromagnetic, too faint to trust", "vCPU_hours": 2.2, "longest_run": "Our DFT code, r²SCAN0 relaxation (4 atoms, 432 k-points, spin-polarised, 4 steps): 2.8 min on 16 vCPUs (Intel Xeon)"}, {"method": "r²SCANh", "program": "our DFT code", "values": {"volume": 13.05, "a": 5.932}, "magnetic_order": "none", "vCPU_hours": 1.4, "longest_run": "Our DFT code, r²SCANh relaxation (4 atoms, 432 k-points, 4 steps): 2.3 min on 16 vCPUs (AMD EPYC)"}]}, "without_a_value": [{"methods": ["SCAN in VASP"], "why": "Our set-up doesn't run it."}, {"methods": ["PBE+U in our DFT code"], "why": "Our set-up doesn't run it: PBE+U's Hubbard U and elements' energies were fitted to oxides, and don't hold in an alloy."}]}